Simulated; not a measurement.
{"formula": "Ba3NdRu2O9", "space_group": "P6_3/m", "property": "effective masses", "method": {"name": "r²SCAN without spin–orbit coupling or phonons, as the bare bands' conductivity masses, averaged over each edge's carriers at 300 K", "program": "Our DFT code and BoltzTraP2 26.3.1", "known_error": "We have no test on magnets or on bands as narrow as its holes', whose masses depend strongly on the functional, and whose real carriers often hop as small polarons."}, "notes": ["A carrier's mass is the harmonic mean over directions.", "The distance to the next band is the least at one k-point, among the states within 0.1 eV of the edge.", "The masses are averaged over magnetic domains.", "Real 4f levels, which are left out, can lie within the gap, and then take the place of a band edge.", "The moments are held in their order, which a real crystal may have lost at 300 K. Another order, even of nearly the same energy, can halve or double a heavy mass.", "The remaining notes are on the crystal's structure and ground state.", "Nd is calculated as trivalent, with its 4f electrons held in the core, so their moment and levels are left out. Its PAW file is pslibrary's, regenerated with an added f projector that was set by agreement with VASP.", "r²SCAN can choose the wrong magnetic order, or give one to a crystal that really has none."], "caution": "Some of these results are doubtful; see the notes after them.", "structure": {"cell": {"a": 5.962, "c": 14.855}, "sites": [["Ba", "2a", 0, 0, 0.25], ["Ba", "4f", "1/3", "2/3", 0.1068], ["Nd", "2b", 0, 0, 0], ["Ru", "4f", "1/3", "2/3", 0.664], ["O", "6h", 0.4928, 0.0224, 0.25], ["O", "12i", 0.1574, 0.3558, 0.5936]], "relaxed_in": "r²SCAN", "starting_structure": "a measured one from the Crystallography Open Database"}, "values": {"electron_mass_mₑ": 1.8, "electron_masses_by_direction_mₑ": {"in the ab plane": 2.2, "along c": 1.4}, "electron_density_of_states_mass_mₑ": 2.3, "effective_density_of_conduction_states_at_300_K_per_cm3": 8.7e+19, "distance_to_the_next_conduction_band_of_its_spin_eV": 0.03, "hole_mass_mₑ": 12, "hole_masses_by_direction_mₑ": {"in the ab plane": 12, "along c": 12}, "hole_density_of_states_mass_mₑ": 12, "effective_density_of_valence_states_at_300_K_per_cm3": 1e+21, "distance_to_the_next_valence_band_of_its_spin_eV": 0.0}, "ground_state": {"method": "r²SCAN", "program": "our DFT code", "energy_above_hull_meV_per_atom": 0, "magnetic_order_without_4f_moments": "antiferromagnetic"}, "notes_on_the_results": {"notes": ["HSE06 puts a band edge in another valley, so the masses may differ from these.", "The gap of these bands, 0.61 eV, is well under HSE06's, 1.47, so their edges may be other states than the real ones, or have other shapes.", "The magnetic cell is twice as large as the crystal's primitive cell. That folds the bands, so the next band can be the same one, brought from another wavevector.", "A check of the slopes at some points suggests that the interpolation makes the holes about 7% too light.", "The remaining notes are on the crystal's structure and ground state.", "The crystal's relaxation began in space group C2/c with 30 atoms in the primitive cell, and ended within 0.03 Å of the higher symmetry of space group P6_3/m.", "Without a U, the gap in r²SCAN of a compound with moments on an open d shell can be several times too narrow.", "The ground state leaves out spin–orbit coupling, which is strong on Ru, and can change or remove the moments, and with them the order and any gap."]}, "run_times": {"this_property": ["Our DFT code, r²SCAN single point with band energies, 10 runs (60 atoms, 48 k-points, spin-polarised): from 1.8 min (bands at 31 k-points) to 5.6 min (bands at 160 k-points) on 16 vCPUs (AMD EPYC), summing to 44 min.", "BoltzTraP2, band interpolation and Boltzmann transport (60 atoms, 22 bands, 540 irreducible k-points): 21 s on 4 vCPUs (AMD EPYC).", "Together these used 12 vCPU-hours."]}}